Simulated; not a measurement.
{"formula": "Mn2Pd8As", "space_group": "P4/mmm", "property": "magnetic moments under pressure", "method": {"name": "r²SCAN, from cells of slightly less and more volume with the shape and atoms relaxed, at 0 K", "program": "dft", "known_error": "In our tests of r²SCAN on three strongly magnetic metals, the net moment's fall with pressure was within 12% of the measured one in two of them, but three times too small in YFe₂, and in 29 crystals whose d ln m/d ln V was 1 or more, another meta-GGA found no magnetic order in half, and typically differed by a factor of two in the rest."}, "notes": ["The remaining notes are on the crystal's structure and ground state.", "r²SCAN can give a metal moments that are too large, or that the real one lacks, and can choose the wrong order."], "caution": "The crystal's structure or ground state is in some doubt; see the notes after the results.", "structure": {"cell": {"a": 3.957, "c": 10.755}, "sites": [["Mn", "2g", 0, 0, 0.3232], ["Pd", "2e", 0, 0.5, 0.5], ["Pd", "2h", 0.5, 0.5, 0.3211], ["Pd", "4i", 0, 0.5, 0.1396], ["As", "1c", 0.5, 0.5, 0]], "relaxed_in": "r²SCAN", "starting_structure": "a guess, made by putting other elements into another crystal's structure, and relaxing or resizing it with learned potentials"}, "values": {"log_moment_slope_with_log_volume": 0.23, "hydrostatic_bulk_modulus_GPa": 159}, "ground_state": {"method": "r²SCAN", "program": "dft", "energy_above_hull_meV_per_atom": 3, "magnetic_order": "antiferromagnetic", "kind_of_order_is_decided_in_this_method": false}, "notes_on_the_results": {"notes": ["With 2% less and more volume (steps of 0.02 in ln V), and the shape and atoms relaxed, in the same magnetic order, the pressure changes by +3.35 and −3.01 GPa, which is a bulk modulus of 159 GPa. Each 1% of volume changes a by 0.34% and c by 0.33%.", "The integral of the spin density's size, which is 0.89 μB per atom, changes by −0.46% when squeezed and by +0.45% when stretched, so d ln m/d ln V is 0.23.", "The remaining notes are on the crystal's structure and ground state.", "The magnetic order is undecided, since the lowest states are too close to rank with confidence."]}, "run_times": {"this_property": ["r²SCAN relaxation in a fixed cell, 5 runs (22 atoms, 324 k-points, spin-polarised): from 27 s to 73 s (both of those: 1 step) on 16 vCPUs (AMD EPYC), summing to 4.4 min."]}}